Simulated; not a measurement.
{"formula": "Tl", "space_group": "Im-3m", "property": "optical response and colour of a metal", "method": {"name": "r²SCAN", "program": "dft", "known_error": "In our tests on 21 metals, its reflectance near 633 nm missed the measured one by 4 percentage points in the median, but by 19 to 28 in copper, TiN and AuAl₂, and in an earlier test by 38 in VN."}, "notes": ["The spectrum is that of independent particles, without local fields or spin–orbit coupling. The free electrons' damping isn't calculated, but taken as 0.1 eV. The transitions between bands are smeared by 0.1 eV, and their lifetimes, which would smooth peaks and dips, are left out.", "A reflectance is a flat surface's at normal incidence, and the colour is that of its mirror reflection in daylight. They and ε are means over polarisations. The film is free-standing and has that mean ε, and the sunlight is AM1.5G. The sphere is far smaller than the wavelength, and a value for a range is a mean over photon energy. The dip is the lowest clear local minimum from 390 to 750 nm, and its place is only rough.", "The lowest plasmon is taken as the first energy at which ε₁ rises through zero with an ε₂ under 2, or under 5 if that zero is sharp. The strongest peak of energy loss can lie far higher. Over 8 eV ε₁ often grazes zero, so the plasmon can be many eV wide, and another zero could have counted. Its energy hasn't been tested against measurement."], "values": {"unscreened_plasma_energy_of_free_electrons_eV": 8.37, "lowest_plasmon_eV": 9.86, "interband_onset_eV": null, "reflectance_percent": {"450 nm": 78, "550 nm": 73, "633 nm": 73, "650 nm": 73}, "permittivity_at_633_nm": {"ε1": -16, "ε2": 18}, "dip_in_reflectance": {"wavelength_nm": 600, "reflectance_percent": 72}, "interband_ε2": {"0.5 eV": 21, "0.75 eV": 22, "1 eV": 20, "1.25 eV": 19, "1.5 eV": 18, "2 eV": 17, "3 eV": 5.1, "5 eV": 3.0}, "plasmonic_quality_−ε1/ε2_at_633_nm": 0.9, "colour_CIELAB": {"L*": 89, "a*": 0, "b*": -3, "C*": 3}, "sunlight_absorbed_by_an_opaque_piece_percent": 20, "daylight_through_a_10_nm_film_percent": 21, "absorption_of_a_small_sphere_in_water_um2_per_um3": {"400 to 700 nm": 12, "700 to 1350 nm": 2.9}, "mean_interband_ε2_from_800_to_2500_nm": 20}, "structure": {"cell": {"a": 3.919}, "sites": [["Tl", "2a", 0, 0, 0]], "relaxed_in": "r²SCAN", "starting_structure": "a calculated one from the Materials Project"}, "ground_state": {"method": "r²SCAN", "program": "dft", "energy_above_hull_meV_per_atom": 5, "magnetic_order": "none"}, "notes_on_the_results": {"notes": ["With the transitions between bands, the lowest plasmon lies at 9.86 eV, where the mean ε₁ rises through zero and ε₂, with the free electrons' part, is 0.48.", "Up to 8 eV, the mean ε₂ of the transitions between bands has local peaks of 22 at 0.7 eV and 7.7 at 3.7 eV. It is already over 1 at 0.3 eV, the lowest energy that is looked at, so no onset is given. A clear window, in which it stays under 1 just above the plasmon, is looked for only where the plasmon lies under 5 eV.", "Between 0.5 and 5 eV, a small sphere of it in water absorbs with its most prominent peak at 3.44 eV, where its cross-section for each volume is 89 μm² per μm³ and ε is −4.3 + 4.0i. By 5 eV that cross-section has risen further, to 175. The sphere's plasmon needs ε₁ near −3.5 and a small ε₂.", "The remaining notes are on the crystal's structure and ground state.", "r²SCAN puts another form of this element lower, and its energy above the hull is measured from that."]}, "run_times": {"this_property": ["r²SCAN single point with independent-particle optics (1 atom, 13×13×13 k-mesh, 10 empty bands): 8 s on 4 vCPUs (AMD EPYC)."]}}